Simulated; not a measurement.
{"material": "amorphous SiO₂/largely crystalline HfO₂ with an oxide layer of 75% P and 25% Ta", "family": "dipole layers between amorphous silica and largely crystalline hafnia", "design": {"dopant": "Ta", "codopant": "P", "share": 75}, "added_cations_1e14_per_cm2": {"P": 5.44, "Ta": 1.81}, "method": "Learned potentials made this structure. NEP89 quenched the two films, and PET-MAD relaxed them, and then, with every mass set to 25 u, melted the middle of the stack at 5000 K, held it at 3200 K for 4.5 ps, cooled it to 1400 K in 9 ps and then to 100 K, and relaxed it. r²SCAN at 500 eV (PAW, Γ point, dipole correction) then relaxed it for up to 12 steps, towards 0.12 eV/Å. Atoms tagged 0 stayed where the potentials put them, and those tagged 2 moved as one body. The undoped stacks' and crystalline oxides' values were calculated beforehand in the DFT code, with the same PAW files. A threshold shift is the vacuum step of a blank, which is the same stack with a layer of HfO₂, less this stack's. In trials with P alone, no chain of bonds joined the silica to the hafnia in 3 of 16 cells. The shift of such a cell is that of two separate faces with the oxide between them, and not of a bonded gate stack.", "check_against_measurements": "This method missed its check: for six elements, differences between mean shifts were 0.32 V off, where 0.25 was allowed and predicting no change gives 0.44. That supports a large change's direction, and not its size. The other quantities are unchecked.", "limits": "There is no silicon channel, gate metal or fixed charge, and the layer was put at the interface by hand. The potentials have no explicit long-range electrostatics. PET-MAD's energies favour large dipoles more than r²SCAN's do, so it probably exaggerates differences between layers. The slab's free faces can set its gap. The melt's height is fixed by an assumed volume for each oxide, which the added thickness mostly repeats.", "note": "This is one small glass. Its step scatters from glass to glass by 0.6 to 1.2 V, depending on the layer, so only the mean of many is a prediction. A state's shares are as the DFT code divides it among the atoms, and another division would give other shares.", "zero_of_the_shifts": "The blank only adds HfO₂ to HfO₂, which should shift nothing, yet its vacuum step lies 0.26 ± 0.05 V from that of the stack with no layer, for an unknown cause. So the zero of these shifts is unsure by about that much, and those from the blank were mostly more negative than the measured ones.", "r2SCAN": {"vacuum_step_hafnia_less_silica_eV": -0.009, "slab_gap_eV": 2.821, "highest_filled_state_shares": {"Si": 0.0, "O": 0.96, "Hf": 0.04, "Ta": 0.0, "P": 0.0}, "lowest_empty_state_shares": {"Si": 0.02, "O": 0.33, "Hf": 0.0, "Ta": 0.64, "P": 0.01}, "threshold_shift_V": -2.296, "largest_force_left_eV_per_angstrom": 0.325, "dopants": {"P": {"effective_coordination_number": 3.9, "oxygen_bond_angstrom": 1.537, "share_of_its_oxygens_on_Si": 0.3, "share_of_its_oxygens_on_Hf": 0.43}, "Ta": {"effective_coordination_number": 4.85, "oxygen_bond_angstrom": 1.934, "share_of_its_oxygens_on_Si": 0.18, "share_of_its_oxygens_on_Hf": 0.55}}, "Si_O_Si_bridges": 43, "oxygens_on_one_Si": 10, "O_O_bonds": 0}, "structure_from_the_learned_potentials": {"cell_angstrom": [10.5, 10.5, 30.0], "elements": "Si O Si Si Si O O Si O O Si O O O O O Si O Si O O O O Si O Si Si O O O O Si O O O Si Si Si O O O Si Si Si Si O Si O O O O O O Si O O Si O O O O O O O O O Si O O Si O O Hf Hf O O O O Hf O Hf O O O O O O O Hf O O O O Hf Hf O O O Hf Hf O O Hf Hf O O O Hf O O O O O O O Hf Hf O Hf O O O O O O O O Hf O Hf O Hf Hf O O Hf O Hf O Hf O Hf Hf O Ta O O O O O O P Ta P O O O O O O O P O P O O O O P O O P", "tags": "0001010000011000011101010110001101000011101101101010110000110100111010112122212111221112112122221221222122112211222122111122111212112112212211111111111111111111111111111111", "positions_angstrom": [[4.517, 4.554, 6.081], [3.075, 4.313, 6.774], [4.161, 9.939, 6.098], [0.605, 7.405, 13.653], [8.043, 7.101, 6.164], [4.525, 0.742, 10.071], [4.951, 3.144, 5.425], [3.866, 0.668, 8.579], [1.1, 3.578, 8.441], [8.564, 9.489, 8.53], [5.426, 1.963, 6.442], [0.534, 8.559, 9.935], [1.38, 8.017, 14.99], [9.339, 2.092, 8.169], [1.422, 2.11, 6.334], [8.844, 5.83, 5.567], [1.598, 0.598, 6.914], [7.899, 1.912, 14.553], [4.878, 1.539, 11.455], [2.339, 9.664, 11.629], [9.036, 8.365, 6.226], [2.981, 4.769, 10.078], [6.899, 2.22, 7.007], [1.195, 4.498, 13.775], [2.257, 0.732, 8.393], [3.901, 6.097, 10.35], [9.639, 9.458, 9.869], [7.51, 6.721, 7.661], [4.508, 1.939, 7.795], [8.569, 0.456, 6.272], [2.978, 7.444, 10.177], [1.805, 8.274, 10.938], [5.689, 4.797, 7.188], [1.832, 4.335, 12.32], [2.621, 10.382, 5.879], [6.006, 6.187, 7.96], [9.541, 4.578, 6.283], [8.461, 1.982, 6.788], [4.23, 6.037, 11.988], [5.275, 6.114, 9.461], [1.396, 7.404, 12.258], [9.264, 9.726, 7.062], [2.595, 3.559, 11.114], [2.922, 10.413, 12.949], [1.624, 3.633, 6.888], [9.144, 3.151, 19.364], [0.396, 1.576, 13.855], [5.227, 0.574, 5.627], [8.782, 8.853, 11.142], [0.638, 4.596, 6.024], [6.414, 1.929, 11.917], [5.017, 7.252, 7.239], [3.25, 9.359, 14.192], [5.469, 5.498, 12.839], [9.304, 4.631, 7.916], [4.519, 5.859, 5.09], [5.155, 7.275, 5.613], [0.322, 10.137, 7.107], [9.859, 8.472, 13.456], [4.339, 0.572, 12.64], [6.736, 7.377, 5.229], [2.441, 4.67, 14.812], [4.384, 8.617, 5.192], [4.37, 9.854, 7.738], [0.311, 5.851, 13.966], [9.865, 3.125, 10.37], [0.096, 1.791, 10.941], [8.979, 3.137, 5.766], [2.428, 2.681, 16.321], [10.008, 3.449, 8.801], [4.04, 2.922, 11.45], [1.675, 2.225, 10.831], [3.683, 2.946, 23.39], [1.895, 6.972, 20.524], [8.926, 1.535, 22.904], [3.685, 1.574, 24.864], [1.936, 4.064, 23.088], [0.281, 8.085, 21.092], [0.184, 2.95, 23.385], [5.152, 3.303, 18.564], [3.452, 9.379, 18.262], [0.393, 0.412, 20.671], [5.431, 1.536, 22.904], [3.681, 6.834, 24.835], [8.736, 8.29, 18.753], [6.396, 6.805, 18.826], [7.287, 2.665, 21.266], [1.938, 9.321, 23.076], [5.265, 7.0, 20.725], [6.892, 1.859, 17.015], [7.183, 4.395, 24.908], [9.179, 5.418, 17.872], [3.68, 4.392, 24.91], [0.186, 8.204, 23.356], [5.431, 5.542, 24.474], [8.932, 4.061, 23.093], [8.531, 10.439, 20.21], [3.689, 9.63, 24.894], [8.936, 0.28, 24.482], [8.841, 1.27, 16.45], [5.431, 4.062, 23.098], [0.185, 4.394, 24.903], [7.186, 8.201, 23.36], [1.865, 1.781, 20.683], [0.182, 6.834, 24.828], [5.429, 6.789, 22.882], [3.567, 7.901, 21.31], [7.045, 9.316, 19.565], [5.44, 9.319, 23.079], [1.936, 6.794, 22.878], [5.53, 4.972, 20.446], [7.126, 10.019, 17.508], [7.18, 1.576, 24.865], [0.188, 9.632, 24.894], [0.185, 1.575, 24.855], [9.07, 1.788, 20.83], [3.687, 8.202, 23.358], [7.18, 6.834, 24.836], [5.492, 2.946, 20.437], [3.68, 4.848, 16.839], [3.643, 6.334, 19.343], [2.48, 0.536, 18.929], [8.927, 6.79, 22.879], [7.19, 9.631, 24.899], [1.722, 8.439, 19.004], [1.36, 2.748, 18.912], [4.995, 8.91, 19.358], [1.935, 5.542, 24.466], [3.474, 8.181, 16.454], [7.181, 2.948, 23.391], [0.282, 2.843, 21.325], [7.97, 6.841, 17.626], [8.933, 5.542, 24.469], [0.396, 3.171, 14.191], [6.908, 8.147, 21.164], [5.438, 0.28, 24.483], [1.939, 1.538, 22.902], [1.282, 1.35, 17.401], [8.936, 9.319, 23.077], [1.939, 0.28, 24.48], [3.65, 2.65, 21.169], [10.364, 9.354, 19.571], [4.986, 5.226, 18.313], [1.193, 4.775, 17.011], [7.224, 3.038, 13.308], [10.08, 2.638, 17.001], [6.655, 5.686, 11.729], [10.279, 0.765, 15.086], [6.321, 5.566, 16.623], [10.089, 1.486, 12.449], [7.924, 6.963, 15.55], [2.55, 8.92, 15.505], [10.481, 4.218, 18.602], [2.426, 4.215, 16.316], [7.312, 8.705, 13.164], [10.132, 0.168, 17.783], [1.888, 0.995, 13.544], [8.672, 5.596, 10.184], [8.473, 4.145, 12.304], [5.838, 6.339, 14.214], [2.08, 10.11, 16.351], [8.558, 8.261, 12.574], [0.811, 5.384, 19.811], [6.13, 0.736, 17.726], [8.748, 6.662, 12.458], [4.734, 0.342, 17.264], [5.521, 3.962, 13.361], [6.143, 0.904, 19.292], [6.931, 5.831, 15.228], [10.173, 0.456, 10.142], [7.605, 4.589, 14.691], [8.184, 5.491, 11.543]]}, "structure_after_r2SCAN": {"cell_angstrom": [10.5, 10.5, 30.0], "elements": "Si O Si Si Si O O Si O O Si O O O O O Si O Si O O O O Si O Si Si O O O O Si O O O Si Si Si O O O Si Si Si Si O Si O O O O O O Si O O Si O O O O O O O O O Si O O Si O O Hf Hf O O O O Hf O Hf O O O O O O O Hf O O O O Hf Hf O O O Hf Hf O O Hf Hf O O O Hf O O O O O O O Hf Hf O Hf O O O O O O O O Hf O Hf O Hf Hf O O Hf O Hf O Hf O Hf Hf O Ta O O O O O O P Ta P O O O O O O O P O P O O O O P O O P", "tags": "0001010000011000011101010110001101000011101101101010110000110100111010112122212111221112112122221221222122112211222122111122111212112112212211111111111111111111111111111111", "positions_angstrom": [[4.517, 4.554, 6.081], [3.075, 4.313, 6.774], [4.161, 9.939, 6.098], [0.379, 7.329, 13.569], [8.043, 7.101, 6.164], [4.474, 0.715, 10.078], [4.951, 3.144, 5.425], [3.866, 0.668, 8.579], [1.1, 3.578, 8.441], [8.564, 9.489, 8.53], [5.426, 1.963, 6.442], [0.418, 8.524, 9.922], [1.081, 8.031, 14.891], [9.339, 2.092, 8.169], [1.422, 2.11, 6.334], [8.844, 5.83, 5.567], [1.598, 0.598, 6.914], [7.65, 1.978, 14.554], [4.735, 1.55, 11.459], [2.198, 9.677, 11.572], [9.036, 8.365, 6.226], [2.854, 4.781, 10.014], [6.899, 2.22, 7.007], [0.99, 4.442, 13.691], [2.257, 0.732, 8.393], [3.788, 6.097, 10.309], [9.582, 9.487, 9.865], [7.51, 6.721, 7.661], [4.508, 1.939, 7.795], [8.569, 0.456, 6.272], [2.864, 7.449, 10.143], [1.698, 8.267, 10.917], [5.689, 4.797, 7.188], [1.674, 4.314, 12.249], [2.621, 10.382, 5.879], [6.006, 6.187, 7.96], [9.541, 4.578, 6.283], [8.461, 1.982, 6.788], [4.013, 6.002, 11.959], [5.177, 6.135, 9.441], [1.256, 7.416, 12.232], [9.264, 9.726, 7.062], [2.478, 3.566, 11.055], [2.716, 10.416, 12.924], [1.624, 3.633, 6.888], [8.874, 3.11, 19.277], [0.143, 1.528, 13.823], [5.227, 0.574, 5.627], [8.645, 8.978, 11.105], [0.638, 4.596, 6.024], [6.248, 1.925, 11.935], [5.017, 7.252, 7.239], [3.018, 9.307, 14.117], [5.153, 5.428, 12.918], [9.304, 4.631, 7.916], [4.519, 5.859, 5.09], [5.155, 7.275, 5.613], [0.322, 10.137, 7.107], [9.504, 8.182, 13.324], [4.106, 0.641, 12.646], [6.736, 7.377, 5.229], [2.214, 4.644, 14.74], [4.384, 8.617, 5.192], [4.37, 9.854, 7.738], [0.076, 5.777, 13.834], [9.851, 3.174, 10.366], [0.013, 1.793, 10.932], [8.979, 3.137, 5.766], [2.183, 2.638, 16.227], [10.008, 3.449, 8.801], [3.936, 2.952, 11.349], [1.597, 2.189, 10.828], [3.42, 2.904, 23.307], [1.649, 6.936, 20.459], [8.663, 1.493, 22.822], [3.422, 1.531, 24.781], [1.673, 4.021, 23.005], [0.024, 8.044, 21.005], [-0.079, 2.907, 23.302], [4.792, 3.206, 18.55], [3.206, 9.358, 18.174], [0.137, 0.382, 20.553], [5.169, 1.493, 22.821], [3.418, 6.791, 24.752], [8.446, 8.26, 18.669], [6.127, 6.706, 18.77], [7.038, 2.634, 21.186], [1.675, 9.278, 22.993], [5.013, 6.937, 20.661], [6.631, 1.946, 16.987], [6.921, 4.352, 24.825], [8.955, 5.376, 17.738], [3.417, 4.349, 24.827], [-0.076, 8.161, 23.273], [5.169, 5.5, 24.391], [8.669, 4.019, 23.01], [8.276, 10.407, 20.14], [3.426, 9.587, 24.811], [8.674, 0.237, 24.399], [8.566, 1.19, 16.465], [5.168, 4.019, 23.015], [-0.077, 4.352, 24.82], [6.923, 8.158, 23.277], [1.607, 1.749, 20.624], [-0.08, 6.791, 24.745], [5.166, 6.746, 22.799], [3.321, 7.869, 21.216], [6.79, 9.307, 19.491], [5.178, 9.276, 22.996], [1.673, 6.751, 22.795], [5.289, 4.902, 20.388], [6.973, 10.132, 17.421], [6.918, 1.533, 24.782], [-0.075, 9.589, 24.811], [-0.077, 1.532, 24.772], [8.81, 1.757, 20.764], [3.425, 8.159, 23.275], [6.918, 6.792, 24.754], [5.217, 2.888, 20.42], [3.431, 4.802, 16.777], [3.378, 6.241, 19.302], [2.265, 0.519, 18.852], [8.665, 6.748, 22.796], [6.927, 9.588, 24.816], [1.491, 8.418, 18.936], [1.116, 2.726, 18.841], [4.751, 8.858, 19.226], [1.672, 5.5, 24.384], [3.187, 8.132, 16.369], [6.918, 2.905, 23.308], [0.025, 2.802, 21.239], [7.7, 6.772, 17.608], [8.67, 5.499, 24.386], [0.182, 3.128, 14.114], [6.635, 8.134, 21.066], [5.176, 0.237, 24.4], [1.676, 1.495, 22.82], [1.045, 1.335, 17.351], [8.673, 9.276, 22.994], [1.676, 0.237, 24.397], [3.365, 2.636, 21.118], [10.108, 9.307, 19.5], [4.715, 5.123, 18.284], [0.938, 4.721, 16.921], [6.986, 3.089, 13.318], [9.829, 2.572, 16.948], [6.437, 5.624, 11.939], [9.963, 0.727, 15.017], [6.101, 5.377, 16.597], [9.897, 1.448, 12.383], [7.477, 7.055, 15.568], [2.286, 8.894, 15.425], [10.222, 4.165, 18.528], [2.18, 4.171, 16.243], [6.996, 8.156, 12.815], [9.918, 0.102, 17.709], [1.634, 0.931, 13.534], [7.766, 5.029, 9.892], [8.284, 4.049, 12.194], [5.39, 6.286, 14.307], [1.826, 10.1, 16.241], [8.334, 7.997, 12.283], [0.541, 5.36, 19.715], [5.895, 0.786, 17.66], [8.698, 6.527, 11.707], [4.533, 0.323, 17.17], [5.208, 3.888, 13.434], [5.877, 0.883, 19.233], [6.591, 5.85, 15.224], [10.154, 0.471, 10.084], [7.378, 4.757, 14.516], [7.799, 5.254, 11.323]]}, "run_times": ["melt and quench of 2 cells with the learned potential PET-MAD, 64 runs (172 atoms): 2,113 to 5,304 s each on 4 vCPUs (AMD EPYC, Intel Xeon).", "r²SCAN relaxation, 128 runs (172 atoms): 117 to 1,075 s each on 16 vCPUs (AMD EPYC, Intel Xeon).", "HSE06 single point, 4 runs (172 atoms): 440 to 732 s each on 16 vCPUs (AMD EPYC, Intel Xeon)."]}